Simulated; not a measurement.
{"formula": "Y3Pt2AuZn3", "space_group": "P-62m", "property": "plasma frequency and Fermi velocity", "method": {"name": "r²SCAN", "program": "The DFT code and BoltzTraP2 26.3.1", "known_error": "In our tests on 28 metals, its plasma frequencies missed the measured ones by 13% in the median and were mostly too high, most of all in the magnets Fe and FeSn, at 1.7 and 2.6 times the measured."}, "notes": ["BoltzTraP2 interpolated the bands from 666 irreducible k-points. The sums over the Fermi surface are at 300 K, without spin–orbit coupling. The plasma frequency is Drude's, unscreened. All electrons are taken to have one mean free path λ, which isn't calculated. Correlations that make electrons heavier are left out."], "values": {"plasma_frequency_eV": 4.08, "rms_fermi_velocity_1e5_m_per_s": 4.47, "resistivity_times_mean_free_path_1e-16_ohm_m2": 14.3, "lowest_plasma_frequency_eV": 3.24, "highest_plasma_frequency_eV": 5.38, "resistivity_times_mean_free_path_along_best_axis_1e-16_ohm_m2": 8.68, "resistivity_times_mean_free_path_along_worst_axis_1e-16_ohm_m2": 21.3}, "structure": {"cell": {"a": 7.308, "c": 3.849}, "sites": [["Y", "3f", 0.4095, 0, 0], ["Pt", "2d", "1/3", "2/3", 0.5], ["Au", "1a", 0, 0, 0], ["Zn", "3g", 0.7432, 0, 0.5]], "relaxed_in": "r²SCAN", "starting_structure": "a calculated one from the Open Quantum Materials Database"}, "ground_state": {"method": "r²SCAN", "program": "dft", "energy_above_hull_meV_per_atom": 7, "magnetic_order": "none"}, "notes_on_the_results": {"notes": ["The plasma frequency is 3.24 eV in the ab plane and 5.38 along c, with a root mean square of 4.08. On their own k-mesh, these sums have 0.63 states per eV and atom at the Fermi level.", "The resistivity times λ is 21.3 × 10⁻¹⁶ Ω m² in the ab plane and 8.68 along c, with a harmonic mean of 14.3."]}, "run_times": {"this_property": ["r²SCAN single point with band energies, 2 runs (9 atoms, 360 k-points): 27 s (bands at 56 k-points) and 35 s (bands at 108 k-points) on 4 vCPUs (AMD EPYC).", "r²SCAN single point with band energies, 5 runs (9 atoms, 360 k-points): from 16 s (bands at 273 k-points) to 23 s (bands at 666 k-points) on 16 vCPUs (AMD EPYC), summing to 1.7 min.", "BoltzTraP2, band interpolation and Boltzmann transport, 4 runs (9 atoms): from 5 s (6 bands, 56 irreducible k-points) to 12 s (7 bands, 273 irreducible k-points) on 4 vCPUs, summing to 34 s.", "Together these used 33 vCPU-minutes."]}}